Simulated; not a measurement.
{"material": "GaN with Sr on 25% of the cation sites and Sn on 25% of the cation sites, stress-free", "series": ["GaN with 12 X on cation sites and 12 Sn on cation sites, in a cell of 48 formula units, stress-free: the element X changes", "GaN with 12 Sr on cation sites and 12 X on cation sites, in a cell of 48 formula units, stress-free: the element X changes", "GaN with n Sr on cation sites and n Sn on cation sites, in a cell of 48 formula units, stress-free: the number n changes"], "method": "Plane-wave PAW DFT in our DFT code, with static nuclei, in a neutral periodic cell of 48 formula units, Ga24Sr12Sn12N48. Structures were searched with the learned potential PET-MAD, which also proposed the steps, and relaxed on r²SCAN+rVV10's forces at the k-point (¼, ¼, ¼). Values in r²SCAN, PBEsol and LDA are each relaxed again in that functional, on its own lattice, and HSE06's are single points on the r²SCAN+rVV10 structures. Energies, gaps and charges are taken on four k-points that include Γ, after a search for lower electronic states, which also tries spin in the main method, and in the others if the gap is narrow. A gap is between the last filled and the first empty level there, a defect's included. The smooth cutoff is centred at 570 eV, or 510 eV in HSE06. The cell's size and c/a are free, and it keeps its hexagonal shape. The cations are in one fixed quasi-random arrangement. Coordinations are Hoppe's effective ones, with their weighted bond lengths. The dopants' and vacancies' sites aren't searched again in the reversed state, so it can differ in energy. Uniform reversal is a climbing elastic band on which the columns of atoms along c are held in step. The atoms are otherwise free. A barrier is its top over the starting state. That top wasn't tested for a second unstable direction, so a lower way may lie beside it. The polarisation is half the charge that a reversal moves along c, by Berry phases. Those phases, and the images' and the reversed state's energies, are at (¼, ¼, ¼). The steepest slope is the field along c at which the band's own path would run downhill throughout. Nothing is relaxed in a field, so it only estimates the intrinsic coercive field. Real films switch by nuclei and moving walls, at lower fields. The free path holds no atoms, and its barrier depends on the cell's size. It was searched with PET-MAD, on which its way between the saddles rests. The other methods have only the saddle that is highest in the main one.", "known_errors": ["The checks against measurements give mean differences, for r²SCAN+rVV10 unless another method is named. Our marks were set beforehand. A value's is in brackets, and changes between compositions or stresses have to be within 50% of their size, with 80% going the right way.", "The polarisation, against the remanent one of AlScN, AlBN, AlYN, AlGdN, GaScN and ZnMgO films: 7% off on 15 values (mark 10%); the changes are 37% off; 6 of 6 go the right way. This met our marks.", "The steepest slope of a uniform reversal's energy against its polarisation, in stress-free cells, against alloy films' coercive fields: 4.0 times as large on 9 values (mark 50%). This missed our marks. In clamped AlScN it's 6 times. Films switch by nuclei and moving walls.", "That slope's relative changes, against those of coercive fields: the changes are 39% off; 12 of 14 go the right way. This met our marks.", "Barriers have no measured values. Other dopants weren't checked, nor the effects of vacancies.", "VASP's r²SCAN+rVV10 differs by 1% on 6 barriers (of 228 meV per formula unit on average).", "In undoped crystals, on 24 barriers (of 409 meV per formula unit on average), the differences from the RPA are 3% for r²SCAN+rVV10, 4% for r²SCAN, 8% for PBEsol, 4% for LDA and 2% for HSE06.", "The free path is searched twice, the second time harder, and the lower sound one is kept. ", "Our DFT code warns that the Berry phases' mesh is coarse, but 2×2×4 k-points changed 7 polarisations by 0.2% at most.", "Another quasi-random arrangement of the dopants changed 12 uniform barriers by 4% on average, and 19 meV per formula unit at most."], "doubts": ["Some of these results are doubtful; see the notes after them."], "starting_state": {"r²SCAN+rVV10": {"a_A": 3.466, "c_A": 5.503, "c_over_a": 1.588, "mean_u": 0.3844, "least_and_most_buckling_of_a_column_A": [0.18, 0.93], "volume_per_cation_site_A3": 28.62, "by_element": {"Ga": {"coordination": 3.8, "bond_A": 1.971, "bader_charge_e": 1.61}, "Sr": {"coordination": 4.1, "bond_A": 2.449, "bader_charge_e": 1.45}, "Sn": {"coordination": 3.8, "bond_A": 2.074, "bader_charge_e": 1.94}, "N": {"coordination": 3.1, "bond_A": 2.016, "bader_charge_e": -1.66}}}, "gap_eV": {"r²SCAN+rVV10": 0.03, "HSE06": 0.65}}, "uniform_reversal": {"by the layered hexagonal structure": {"motion": "Each buckled layer flattens, and buckles the other way.", "barrier_meV_per_formula_unit": {"r²SCAN+rVV10": 277.4, "r²SCAN": 280.9, "PBEsol": 255.0, "LDA": 263.3, "HSE06": 289.4}, "no_polarisation": {"r²SCAN+rVV10": "The gap falls under 0.15 eV on this route.", "r²SCAN": "The gap falls under 0.15 eV on this route.", "PBEsol": "The gap falls under 0.15 eV on this route.", "LDA": "The gap falls under 0.15 eV on this route."}, "reversed_state's_energy_meV_per_formula_unit": {"r²SCAN+rVV10": -6.7, "r²SCAN": -5.6, "PBEsol": -4.4, "LDA": -5.8}, "r²SCAN+rVV10": {"images": {"energy_meV_per_formula_unit": [0.0, -3.4, 9.8, 58.2, 139.2, 231.7, 277.4, 235.8, 137.5, 57.0, 15.8, -1.6, -6.7], "largest_force_left_eV_per_A": 0.07}}, "top": {"r²SCAN+rVV10": {"a_A": 3.692, "c_A": 4.817, "c_over_a": 1.305, "mean_u": 0.497, "least_and_most_buckling_of_a_column_A": [-0.03, 0.11], "volume_per_cation_site_A3": 28.43, "by_element": {"Ga": {"coordination": 3.5, "bond_A": 1.966, "bader_charge_e": 1.59}, "Sr": {"coordination": 4.7, "bond_A": 2.48, "bader_charge_e": 1.46}, "Sn": {"coordination": 4.3, "bond_A": 2.127, "bader_charge_e": 2.0}, "N": {"coordination": 3.0, "bond_A": 2.031, "bader_charge_e": -1.66}}}, "gap_eV": {"r²SCAN+rVV10": 0.13, "HSE06": 0.73}}}}, "lowest_free_path_found": {"search": "PET-MAD relaxed 10 paths, towards 1 reversed state. The one that was kept, by its r²SCAN+rVV10 top, began as the route by the layered hexagonal structure, taken by single columns. It has 18 high summits in PET-MAD, of which r²SCAN+rVV10 refined 2.", "barrier_meV_per_formula_unit": {"r²SCAN+rVV10": 41.2, "r²SCAN": 37.3, "PBEsol": 42.6, "LDA": 47.0, "HSE06": 35.0}, "r²SCAN+rVV10": {"barrier_eV_per_cell": 1.98, "barrier_over_the_lowest_uniform_one": 0.15, "columns_at_the_top": {"under a fifth of the way": 18, "on their way": 3, "over four fifths of the way": 3}}, "top": {"r²SCAN+rVV10": {"a_A": 3.49, "c_A": 5.512, "c_over_a": 1.579, "mean_u": 0.4312, "least_and_most_buckling_of_a_column_A": [-0.74, 0.96], "volume_per_cation_site_A3": 29.08, "by_element": {"Ga": {"coordination": 3.8, "bond_A": 1.969, "bader_charge_e": 1.61}, "Sr": {"coordination": 4.3, "bond_A": 2.484, "bader_charge_e": 1.47}, "Sn": {"coordination": 3.9, "bond_A": 2.068, "bader_charge_e": 1.96}, "N": {"coordination": 3.1, "bond_A": 2.012, "bader_charge_e": -1.66}}}, "gap_eV": {"r²SCAN+rVV10": 0.44, "HSE06": 1.19}}}, "changes": {"from": "GaN, stress-free", "the barrier to uniform reversal by the layered hexagonal structure, in meV per formula unit": {"r²SCAN+rVV10": -212.8, "r²SCAN": -214.5, "PBEsol": -213.1, "LDA": -223.7, "HSE06": -200.3, "methods_agree_on_the_sign": "yes"}, "the barrier on the lowest free path found, in meV per formula unit": {"r²SCAN+rVV10": -85.0, "r²SCAN": -82.7, "PBEsol": -75.9, "LDA": -79.6, "HSE06": -81.4, "methods_agree_on_the_sign": "yes"}}, "r²SCAN+rVV10_structure_at_the_top_by_the_layered_hexagonal_structure": {"cell_A": [[11.076, 0.0, 0.0], [0.0, 12.79, 0.0], [0.0, 0.0, 9.634]], "fractional_positions": {"Ga": "0.0200 0.9923 0.9649; 0.1579 0.2367 0.9759; 0.9943 0.9623 0.4610; 0.1277 0.2573 0.4665; 0.9815 0.1757 0.6869; 0.1325 0.4014 0.7067; 0.9893 0.6584 0.2280; 0.9836 0.4999 0.4707; 0.9864 0.6495 0.7150; 0.3537 0.1930 0.2567; 0.5078 0.4228 0.2292; 0.5207 0.2729 0.4797; 0.5220 0.9505 0.2267; 0.5249 0.9174 0.7252; 0.8011 0.2765 0.9623; 0.6847 0.9705 0.4675; 0.8256 0.2747 0.4707; 0.6791 0.1713 0.7148; 0.8262 0.4236 0.7162; 0.6598 0.5072 0.9607; 0.8369 0.9076 0.2277; 0.6675 0.5082 0.4855; 0.8314 0.7383 0.4806; 0.6844 0.6722 0.7232", "Sr": "0.9847 0.1497 0.2236; 0.1455 0.3974 0.2198; 0.1922 0.9141 0.2287; 0.1718 0.9225 0.7195; 0.3401 0.0262 0.9777; 0.3542 0.0172 0.4715; 0.3324 0.1889 0.7069; 0.5073 0.4255 0.7225; 0.3101 0.4642 0.9771; 0.3396 0.6569 0.7215; 0.6804 0.0071 0.9734; 0.8396 0.7509 0.9676", "Sn": "0.9839 0.4892 0.9629; 0.1592 0.7403 0.9669; 0.1495 0.7342 0.4806; 0.5075 0.2672 0.9735; 0.4958 0.7478 0.9943; 0.3268 0.6424 0.2292; 0.3190 0.4714 0.4806; 0.5082 0.7464 0.4591; 0.6680 0.1818 0.2324; 0.8145 0.4256 0.2216; 0.6711 0.6603 0.2239; 0.8467 0.9247 0.7120", "N": "0.9842 0.9655 0.2611; 0.1827 0.2180 0.2696; 0.9634 0.1996 0.4703; 0.1306 0.4236 0.4722; 0.9850 0.0231 0.6555; 0.1281 0.2546 0.6693; 0.0441 0.1338 0.9423; 0.1137 0.3801 0.9457; 0.9655 0.5114 0.2042; 0.1553 0.7122 0.2344; 0.9808 0.6521 0.4610; 0.1542 0.8918 0.4711; 0.9814 0.4954 0.7264; 0.1350 0.7225 0.7122; 0.0144 0.6462 0.9785; 0.1553 0.8978 0.9722; 0.3924 0.0449 0.2260; 0.5086 0.2707 0.2086; 0.3698 0.2145 0.4674; 0.5144 0.4278 0.4620; 0.3834 0.9866 0.7292; 0.5394 0.2465 0.7436; 0.3271 0.2309 0.9934; 0.5218 0.4294 0.9899; 0.3448 0.4823 0.2406; 0.4944 0.7175 0.2344; 0.3326 0.6591 0.4603; 0.5355 0.9003 0.4205; 0.2922 0.4671 0.6948; 0.5419 0.7626 0.7216; 0.3291 0.6685 0.9935; 0.5123 0.8994 0.0278; 0.6956 0.0088 0.2549; 0.8214 0.2725 0.1780; 0.6744 0.2070 0.4533; 0.8251 0.4286 0.4694; 0.6770 0.0090 0.6811; 0.8297 0.2602 0.7541; 0.6668 0.1862 0.9913; 0.8083 0.4324 0.9674; 0.6576 0.5021 0.2423; 0.8333 0.7510 0.2373; 0.6743 0.6628 0.4543; 0.8315 0.8880 0.4969; 0.6917 0.5230 0.7043; 0.8403 0.7365 0.7067; 0.6491 0.6545 0.9872; 0.8702 0.9318 0.9384"}}, "notes_on_the_results": {"doubts": ["In r²SCAN+rVV10 the wurtzite phase has almost no gap, for which these k-points are few.", "In the top of the route by the layered hexagonal structure our DFT code warned of no_initial_moments.", "In r²SCAN+rVV10 the top of the route by the layered hexagonal structure has almost no gap, for which these k-points are few."]}, "run_times": ["one route's r²SCAN+rVV10 relaxations and elastic bands in our DFT code, with starts and steps from PET-MAD (96 atoms): 1,718 s on 8 vCPUs (Intel Xeon).", "a search for paths with PET-MAD, and its r²SCAN+rVV10 saddles in our DFT code, 2 runs (96 atoms): 1,899 to 4,909 s each on 16 vCPUs (Intel Xeon).", "r²SCAN+rVV10 single points in our DFT code, with a search for lower electronic states and Bader charges (96 atoms): 1,044 s on 8 vCPUs (AMD EPYC).", "the phases, bands and saddle relaxed again in r²SCAN, in our DFT code, with steps from PET-MAD (96 atoms): 965 s on 8 vCPUs (AMD EPYC).", "r²SCAN single points in our DFT code, with a search for lower electronic states (96 atoms): 1,118 s on 8 vCPUs (AMD EPYC).", "the phases, bands and saddle relaxed again in PBEsol, in our DFT code, with steps from PET-MAD (96 atoms): 948 s on 8 vCPUs (Intel Xeon).", "PBEsol single points in our DFT code, with a search for lower electronic states (96 atoms): 1,925 s on 8 vCPUs (Intel Xeon).", "the phases, bands and saddle relaxed again in LDA, in our DFT code, with steps from PET-MAD (96 atoms): 614 s on 8 vCPUs (AMD EPYC).", "LDA single points in our DFT code, with a search for lower electronic states (96 atoms): 2,231 s on 8 vCPUs (Intel Xeon).", "HSE06 single points in our DFT code, with a search for lower electronic states (96 atoms): 120 s on one H100.", "r²SCAN+rVV10 single points in our DFT code, with a search for lower electronic states and Berry phases (96 atoms): 637 s on 8 vCPUs (Intel Xeon).", "r²SCAN single points in our DFT code, with a search for lower electronic states and Berry phases (96 atoms): 425 s on 8 vCPUs (AMD EPYC).", "PBEsol single points in our DFT code, with a search for lower electronic states and Berry phases (96 atoms): 536 s on 8 vCPUs (AMD EPYC).", "LDA single points in our DFT code, with a search for lower electronic states and Berry phases (96 atoms): 416 s on 8 vCPUs (AMD EPYC)."]}